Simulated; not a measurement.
{"formula": "Ag3CuIn4Te8", "space_group": "P-4", "property": "second-order optical susceptibility", "method": {"name": "r²SCAN perturbation theory to third order, for the electrons at low frequency with the ions held, on the structure from r²SCAN+rVV10", "program": "The DFT code, with our own scripts for the figures over directions", "known_error": "The error of these figures isn't known, since our tests against measurement counted no such run."}, "notes": ["The response has local fields but no excitons, and keeps r²SCAN's own gap, which is about 0.5 eV on its k-mesh, though a mesh can miss the band edges.", "Copper's filled 3d levels lie too high in r²SCAN, which often makes the gap far too narrow, so the electrons' response may be several times too large.", "If spin–orbit coupling, which this response leaves out, makes the real gap narrower than r²SCAN's is without it, the electrons' response is probably larger, and if it closes or inverts the gap these values don't hold.", "The remaining notes are on the crystal's structure and ground state.", "The ground state's two gaps alone don't show whether spin–orbit coupling has inverted the bands.", "r²SCAN+rVV10 puts Cu's and Ag's filled d levels too high, so such a compound's gap is typically 0.6 to 1.1 eV too narrow, and can close.", "With spin–orbit coupling a gap in r²SCAN+rVV10 is usually too narrow, unless the bands are inverted, so it needn't be nearer the real one than the gap without."], "caution": "Some of these results are doubtful; see the notes after them.", "values": {"powder_d_pm_per_V": null, "largest_d_with_pump_and_harmonic_polarised_alike_pm_per_V": null}, "structure": {"cell": {"a": 6.39, "c": 12.734}, "sites": [["Ag", "1a", 0, 0, 0], ["Ag", "2g", 0, 0.5, 0.2578], ["Cu", "1d", 0.5, 0.5, 0.5], ["In", "1b", 0, 0, 0.5], ["In", "1c", 0.5, 0.5, 0], ["In", "2g", 0, 0.5, 0.7464], ["Te", "4h", 0.2424, 0.2506, 0.1276], ["Te", "4h", 0.2641, 0.7336, 0.3834]], "relaxed_in": "r²SCAN+rVV10", "starting_structure": "a calculated one from the Materials Project"}, "ground_state": {"method": "r²SCAN+rVV10", "program": "dft", "energy_above_hull_meV_per_atom": 5, "magnetic_order": "none"}, "notes_on_the_results": {"notes": ["This run failed a check, so its figures are only in these notes, as calculated, and aren't given as values. In r²SCAN+rVV10 the least direct gap is only 0.50 eV, under our limit of 0.7 eV, below which a response of third order depends strongly on the gap, and may not be converged.", "d = χ⁽²⁾/2 in pm/V, with x, y and z along a, b and c: d₁₄ = +212, d₃₁ = −16.6, and symmetry gives the rest.", "Kurtz and Perry's root mean square over orientations, as for a powder, is 179 pm/V. With the pump and its harmonic polarised alike, d reaches 245 pm/V, at θ = 55° from z and φ = −43° from x.", "The electrons' refractive index at low frequency is 3.227 for light polarised across c and 3.235 along it. Miller's ratio, the powder's d over the cube of the mean susceptibility of 9.43, is 0.214 pm/V. The run bounds its own numerical error at 0.04 pm/V in an entry of d."]}, "run_times": {"this_property": ["r²SCAN DFPT Raman tensors and χ⁽²⁾ with their ground state (16 atoms, 32 k-points, 405-point k-mesh for the density and further k-points of its own for the field's response): 2.4 h on 16 vCPUs (Intel Xeon)."]}}